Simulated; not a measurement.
{"material": "amorphous Zn₅₃Sn₃₄W₁₃ oxide", "family": "amorphous oxide semiconductors", "design": {"base": "Zn", "second": "Sn", "second_percent": 34, "third": "W", "third_percent": 13, "fourth": null, "fourth_percent": 0}, "nominal_atomic_percent": {"O": 61.54, "Sn": 13.08, "W": 5.0, "Zn": 20.38}, "method": "One cell of this glass, which learned potentials quenched from the melt and DFT then relaxed. One cell's values scatter about the glass's. Springs kept the hot anions from pairing. So fast a quench leaves more disorder than a real glass has, and the composition may really crystallise or unmix. VASP then calculated the cells in r²SCAN+rVV10 at one k-point, without spin. A cell counts as relaxed if no force is over 0.15 eV/Å. A learned potential proposes how the ions follow a strain or a field, and directions in which it slides are pinned. That can leave one cell's modulus a fifth too high. The moduli are Voigt's averages, an upper bound. Neighbours are counted within 1.32 times the cation's usual distance to its three nearest anions, and their means are over the cations. The mean bond length averages each kind of bond's median. The formation energy is from the elements' crystals and molecules, whose runs had their own cutoff and k-meshes, with no correction. The electrons' responses are plain r²SCAN's. ε∞ is from our DFT code, by perturbation theory on a 3×3×3 mesh, with the cells as VASP had relaxed them. The ions' part of κ is VASP's, with Born charges from a finite field at one k-point. The spectrum is VASP's, of independent electrons on a 3×3×3 mesh, with the empty bands raised by HSE06's shift. Tauc's line is fitted where α is 30,000 to 200,000 per cm, and no gap is given where it ends well below the cells' lowest transitions. The index is at 633 nm, from our DFT code's ε∞, with that spectrum's dispersion.", "check_against_measurements": {"summary": "Against measurements on dense films and bulk glasses of oxides and oxynitrides, this method's mean error, and its root-mean-square error in a change, were: density 1% low and 5% (45 cases); Young's modulus 18% low and 21% (29 cases); index 1% high and 3% (34 cases); dielectric constant κ 3% low and 37% (76 cases); Tauc gap 13% low and 23% (31 cases, and 1 with no value). Over amorphous materials of all sorts, they were 1% high and 2% for 50 bond lengths, and 1% high and 13% for 53 coordination numbers. No formation energy or thermal conductivity was compared. Those cases had ε∞ from VASP's finite field at one k-point, so the index and κ with our DFT code's ε∞ haven't been compared with measurements.", "properties": {"density": {"bar": "met", "least_change_taken_as_resolved": "12%"}, "Young's modulus": {"bar": "missed, with an error in a change of 21% (23% among films), against a bar of 11% and 64% for predicting no change", "least_change_taken_as_resolved": "26%"}, "refractive index": {"bar": "missed, with an error in a change of 4.1% among films, against a bar of 3.5% and 19% for predicting no change", "least_change_taken_as_resolved": "7%"}, "dielectric constant κ": {"bar": "missed, with an error in a change of 37% (45% among films), against a bar of 15% and 90% for predicting no change", "least_change_taken_as_resolved": "57%"}, "mean bond length": {"bar": "missed, with an error in a change of 2.7% among films, against a bar of 2% and 22% for predicting no change", "least_change_taken_as_resolved": "4%"}, "mean coordination number": {"bar": "missed, with an error in a change of 13% (15% among films), against a bar of 10% and 69% for predicting no change", "least_change_taken_as_resolved": "17%"}}}, "atoms_in_the_cell": {"O": 61, "Sn": 13, "W": 5, "Zn": 20}, "density_g_per_cm3": 6.183, "youngs_modulus_gpa": 95.747, "mean_coordination": 4.947, "mean_bond_length_angstrom": 2.009, "formation_energy_ev_per_atom": -1.782, "static_dielectric_constant": 14.607, "refractive_index": 2.087, "tauc_gap_ev": 3.077, "bulk_modulus_gpa": 86.751, "shear_modulus_gpa": 36.377, "electronic_dielectric_constant": 4.144, "hse06_gap_between_levels_at_gamma_ev": 2.863, "failures": [], "structure_from_the_learned_potential": {"cubic_cell_side_angstrom": 10.854, "positions_angstrom": {"O": [[8.183, 0.938, 4.77], [10.117, 7.606, 7.542], [4.551, 5.317, 2.91], [4.877, 4.11, 5.51], [8.857, 9.426, 9.518], [10.529, 3.961, 0.121], [6.312, 10.17, 9.923], [4.438, 6.058, 7.777], [6.439, 1.964, 10.226], [7.95, 9.57, 3.262], [1.624, 2.047, 9.177], [1.52, 5.713, 2.62], [0.813, 9.851, 9.004], [7.036, 4.338, 3.653], [4.697, 7.266, 4.93], [4.944, 3.592, 0.933], [7.926, 6.791, 9.479], [1.831, 2.95, 1.271], [8.896, 6.202, 1.56], [2.361, 10.702, 2.136], [8.361, 8.988, 5.979], [6.856, 0.17, 7.186], [10.428, 0.865, 3.127], [9.773, 8.8, 1.666], [9.233, 7.221, 3.964], [2.493, 5.491, 0.089], [10.547, 2.72, 6.516], [7.932, 0.097, 0.855], [3.678, 10.713, 8.101], [3.069, 0.511, 4.789], [7.214, 8.17, 0.777], [5.148, 9.793, 1.854], [5.282, 5.867, 10.497], [6.34, 1.387, 2.555], [1.65, 4.548, 8.28], [2.054, 7.223, 8.305], [1.411, 8.642, 0.865], [0.009, 0.749, 0.63], [7.24, 6.182, 6.091], [10.769, 6.66, 10.139], [3.318, 2.48, 6.925], [8.743, 2.596, 1.83], [3.748, 8.422, 10.054], [9.368, 1.501, 8.892], [6.655, 7.178, 3.019], [6.27, 8.246, 8.347], [10.303, 3.868, 3.358], [2.243, 6.0, 5.216], [6.415, 4.317, 8.482], [9.527, 4.894, 8.501], [3.932, 2.607, 3.09], [2.6, 8.886, 6.286], [7.515, 4.365, 0.078], [1.0, 9.273, 3.904], [1.586, 3.104, 4.696], [3.818, 7.733, 2.16], [3.961, 0.624, 0.144], [10.468, 5.61, 5.921], [0.609, 0.159, 6.088], [5.781, 9.948, 4.901], [4.222, 3.342, 9.335]], "Sn": [[5.852, 5.654, 4.551], [0.223, 0.755, 9.504], [5.882, 0.452, 0.808], [0.383, 5.981, 7.938], [0.477, 10.06, 2.019], [0.796, 4.949, 4.376], [9.015, 7.05, 5.971], [8.282, 0.828, 2.69], [3.513, 2.622, 4.98], [10.736, 2.667, 1.675], [3.562, 6.453, 9.553], [9.17, 5.406, 10.458], [3.373, 9.32, 0.981]], "W": [[7.363, 8.522, 9.859], [7.327, 10.398, 5.601], [5.905, 3.765, 10.222], [1.866, 10.129, 5.248], [8.385, 7.903, 2.499]], "Zn": [[5.764, 3.238, 2.726], [1.449, 2.885, 7.25], [1.115, 6.692, 0.953], [9.4, 3.145, 7.896], [1.558, 3.861, 10.173], [8.573, 4.488, 2.602], [2.572, 9.206, 8.489], [10.714, 1.823, 4.889], [10.526, 8.405, 9.384], [4.548, 4.032, 7.468], [3.102, 6.639, 3.577], [7.991, 0.76, 9.884], [5.375, 10.03, 8.159], [6.474, 6.224, 7.948], [3.133, 4.421, 1.803], [3.357, 6.988, 6.434], [3.1, 1.547, 1.687], [5.278, 6.493, 1.479], [5.236, 8.656, 3.484], [3.584, 1.491, 9.074]]}}, "structure_relaxed_by_dft": {"cubic_cell_side_angstrom": 10.843, "positions_angstrom": {"O": [[8.252, 0.895, 4.736], [10.129, 7.588, 7.442], [4.454, 5.349, 2.958], [4.842, 4.155, 5.517], [8.952, 9.417, 9.427], [10.532, 3.935, 0.158], [6.229, 9.989, 9.915], [4.396, 6.084, 7.772], [6.353, 2.018, 10.247], [7.929, 9.526, 3.27], [1.563, 2.025, 9.159], [1.51, 5.747, 2.58], [0.827, 9.925, 8.972], [7.014, 4.319, 3.609], [4.71, 7.289, 4.909], [4.918, 3.622, 1.025], [7.89, 6.758, 9.495], [1.93, 2.953, 1.33], [8.9, 6.141, 1.548], [2.446, 10.678, 2.139], [8.21, 8.853, 5.906], [6.833, 0.139, 7.064], [10.438, 0.776, 3.142], [9.841, 8.776, 1.747], [9.226, 7.13, 3.943], [2.472, 5.472, 0.049], [10.534, 2.328, 6.625], [8.051, 0.202, 0.722], [3.733, 10.683, 8.076], [2.587, 0.644, 4.899], [7.41, 8.205, 0.761], [5.258, 9.745, 1.749], [5.266, 5.832, 10.524], [6.416, 1.336, 2.457], [1.65, 4.528, 8.209], [1.994, 7.251, 8.333], [1.46, 8.674, 0.748], [0.101, 0.785, 0.645], [7.214, 6.074, 6.065], [10.751, 6.652, 10.113], [3.41, 2.443, 7.004], [8.817, 2.535, 1.822], [3.794, 8.411, 9.991], [9.249, 1.746, 9.144], [6.657, 7.143, 2.977], [6.421, 8.235, 8.21], [10.356, 3.874, 3.342], [2.021, 6.378, 5.183], [6.303, 4.339, 8.479], [9.528, 4.892, 8.469], [4.021, 2.439, 3.207], [2.625, 8.915, 6.294], [7.584, 4.188, 10.838], [1.1, 9.103, 3.782], [1.7, 3.407, 5.009], [3.812, 7.759, 2.107], [3.988, 0.592, 0.118], [10.372, 5.449, 5.925], [0.186, 10.51, 6.044], [5.698, 10.0, 4.793], [4.127, 3.342, 9.423]], "Sn": [[5.825, 5.647, 4.522], [0.072, 0.784, 9.469], [5.985, 0.408, 0.664], [0.386, 5.97, 7.885], [0.565, 10.048, 1.969], [0.791, 5.048, 4.365], [8.977, 6.959, 5.936], [8.321, 0.677, 2.64], [3.511, 2.621, 5.047], [0.003, 2.664, 1.747], [3.523, 6.475, 9.534], [9.155, 5.396, 10.422], [3.443, 9.36, 0.909]], "W": [[7.447, 8.574, 9.792], [7.282, 10.322, 5.498], [5.757, 3.823, 10.224], [1.674, 9.998, 5.249], [8.412, 7.838, 2.434]], "Zn": [[5.784, 3.135, 2.759], [1.46, 2.875, 7.155], [1.109, 6.725, 0.916], [9.402, 3.157, 7.824], [1.549, 3.819, 10.117], [8.605, 4.46, 2.646], [2.572, 9.233, 8.458], [10.263, 1.342, 5.09], [10.62, 8.398, 9.309], [4.514, 4.056, 7.469], [3.035, 6.781, 3.568], [8.31, 2.117, 10.758], [5.412, 9.958, 8.084], [6.471, 6.238, 7.928], [3.116, 4.492, 1.785], [3.374, 7.018, 6.394], [3.216, 1.536, 1.699], [5.256, 6.475, 1.519], [5.27, 8.657, 3.407], [3.502, 1.45, 9.045]]}}, "run_times": ["melt and quench on the learned potential PET-MAD-S 1.6, 6 runs (99 to 101 atoms): 9,598 to 15,880 s each on 4 vCPUs (AMD EPYC).", "r²SCAN response to a field in our DFT code, 4 runs (99 to 101 atoms): 27 to 35 s each on one H100."]}